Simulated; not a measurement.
{"formula": "RbAg3TeSe", "space_group": "C2/m", "property": "orbital make-up of the electronic states", "method": {"name": "r²SCAN+rVV10, with Löwdin's projections of the states", "program": "our DFT code", "known_error": "In our tests on 61 crystals, our DFT code and VASP agreed within 0.05 eV on a centre and 1 point on a share nine times in ten, but another choice of orbitals often changes a share by 10 to 60% of itself, and typically moves a centre by 0.1 eV, or by 0.3 for an early metal's d and 0.7 for a metal's p."}, "notes": ["Our DFT code projects the states on free atoms' orbitals, made orthogonal by Löwdin's method, and our own script averages over energy, so counts and shares are approximate.", "A shell's centre is the mean energy of the middle 80% of its filled states, over all its element's atoms, and its marks are the means around their 10% and 90% points. Its count includes its share of the bonds, so a formally empty shell has one too.", "Energies are from the valence-band top, and states are counted down to −12 eV, or −17 for Rb 4p, Te 5s, Te 5p and Se 4p. A shell may have gaps between its marks, so its centre is a mean and needn't be a level. Weight in a distant band can pull a mark far out, and the centre too.", "The shares of the highest filled and the lowest empty state are means over any states that are degenerate with them. Those within 0.3 eV can differ, since a flatter band nearby can outweigh that state.", "These states are calculated without spin–orbit coupling, which would split Rb 4p, Se 4p and Te 5p.", "The remaining notes are on the crystal's structure and ground state.", "r²SCAN+rVV10 puts Cu's and Ag's filled d levels too high, so such a compound's gap is typically 0.6 to 1.1 eV too narrow, and can close."], "caution": "Some of these results are doubtful; see the notes after them.", "structure": {"cell": {"a": 16.809, "b": 4.524, "c": 9.07, "beta": 113.19}, "sites": [["Rb", "4i", 0.1456, 0, 0.0532], ["Ag", "4i", 0.0673, 0, 0.4158], ["Ag", "4i", 0.3068, 0, 0.5649], ["Ag", "4i", 0.4064, 0, 0.3739], ["Te", "4i", 0.482, 0, 0.7804], ["Se", "4i", 0.1999, 0, 0.7063]], "relaxed_in": "r²SCAN+rVV10", "starting_structure": "a calculated one, made by putting other elements into a structure from the Materials Project or the Crystallography Open Database and relaxing it with the learned potential PET-OMat"}, "values": {"filled_shells": {"Rb 4p": {"electrons_per_atom": 6.0, "centre_eV": -11.59, "lower_mark_eV": -11.9, "upper_mark_eV": -11.3}, "Ag 4d": {"electrons_per_atom": 9.9, "centre_eV": -4.29, "lower_mark_eV": -5.4, "upper_mark_eV": -2.9}, "Te 5s": {"electrons_per_atom": 1.8, "centre_eV": -11.21, "lower_mark_eV": -11.9, "upper_mark_eV": -7.5}, "Te 5p": {"electrons_per_atom": 4.9, "centre_eV": -2.49, "lower_mark_eV": -5.2, "upper_mark_eV": -0.6}, "Se 4p": {"electrons_per_atom": 5.0, "centre_eV": -2.76, "lower_mark_eV": -5.3, "upper_mark_eV": -0.9}}, "shares_within_0.3_eV_of_the_valence_band_top_percent": {"Te 5p": 53, "Se 4p": 22, "Ag 4d": 21, "the rest": 3}, "shares_within_0.3_eV_of_the_conduction_band_bottom_percent": {"Se 4p": 17, "Te 5p": 13, "Te 5s": 8, "Ag 4d": 5, "the rest": 57}, "shares_of_the_highest_filled_state_percent": {"Te 5p": 54, "Se 4p": 26, "Ag 4d": 19, "the rest": 1}, "shares_of_the_lowest_empty_state_percent": {"Se 4p": 13, "Te 5s": 11, "Te 5p": 7, "Ag 4d": 5, "the rest": 64}}, "ground_state": {"method": "r²SCAN+rVV10", "program": "our DFT code", "energy_above_hull_meV_per_atom": 32, "magnetic_order": "none"}, "notes_on_the_results": {"notes": ["The highest energy at which Rb 4p holds most of the states is −11.20 eV, with no empty range between that and the next filled states.", "The rest of the states lies in shells that aren't named, such as most elements' outer s, or in no orbital, as between the atoms. At the conduction-band bottom it is so large that the named shells are a poor description. Most metals' empty p shells aren't projected on, so their neighbours' counts and shares take in part of that weight.", "The remaining notes are on the crystal's structure and ground state.", "The crystal lies 32 meV per atom above another structure of this formula, one from our own calculations in space group C2/m too but with its atoms arranged differently."]}, "run_times": {"this_property": ["Our DFT code, r²SCAN+rVV10 single point with density of states (12 atoms, 196 k-points, 1,183-point k-mesh for the density of states): 87 s on 16 vCPUs (Intel Xeon)."]}}